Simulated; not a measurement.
{"formula": "ScCo2Zn10", "space_group": "Cmcm", "property": "orbital make-up of the electronic states", "method": {"name": "r²SCAN, with Löwdin's projections of the states", "program": "our DFT code", "known_error": "In our tests on 61 crystals, our DFT code and VASP agreed within 0.05 eV on a centre and 1 point on a share nine times in ten, but another choice of orbitals often changes a share by 10 to 60% of itself, and typically moves a centre by 0.1 eV, or by 0.3 for an early metal's d and 0.7 for a metal's p."}, "notes": ["Our DFT code projects the states on free atoms' orbitals, made orthogonal by Löwdin's method, and our own script averages over energy, so counts and shares are approximate.", "A shell's centre is the mean energy of the middle 80% of its filled states, over all its element's atoms, and its marks are the means around their 10% and 90% points. Its count includes its share of the bonds, so a formally empty shell has one too.", "In our tests against measurement (in arXiv:1505.05245 and arXiv:2007.11150), r²SCAN put the d states of Zn and Cd 1.6 to 3.2 eV too high.", "Energies are from the Fermi level, and states are counted down to −12 eV, or −17 for Sc 3d and Zn 3d. A shell may have gaps between its marks, so its centre is a mean and needn't be a level. Weight in a distant band can pull a mark far out, and the centre too.", "Densities of states are of both spins, and are converged to about 5%, except beside narrow peaks and in dips. Those at the Fermi level are averaged over about 0.1 eV, so beside a steep edge they take in its tail.", "The d shell of Sc is wide enough to take in part of the neighbours' states, so its weight in the filled states and at the Fermi level can be too high.", "The remaining notes are on the crystal's structure and ground state.", "r²SCAN puts the magnetic metals Cr, Fe and Co too low in energy beside many of their compounds, so one that has been made can seem unstable, most of all where that element is among its competing phases.", "r²SCAN can give a metal moments that are too large, or that the real one lacks, and can choose the wrong order."], "caution": "Some of these results are doubtful; see the notes after them.", "values": {"filled_shells": {"Sc 3d": {"electrons_per_atom": 2.2, "centre_eV": -1.79, "lower_mark_eV": -5.8, "upper_mark_eV": -0.2}, "Co 3d": {"electrons_per_atom": 8.1, "centre_eV": -1.91, "lower_mark_eV": -3.6, "upper_mark_eV": -0.6}, "Zn 3d": {"electrons_per_atom": 10.0, "centre_eV": -7.66, "lower_mark_eV": -8.3, "upper_mark_eV": -7.1}}, "states_at_the_fermi_level_per_eV_per_atom": 0.52, "mean_states_per_eV_per_atom_in_ranges_from_the_fermi_level": {"−1.5 to 0 eV": 0.64, "−0.3 to 0 eV": 0.52, "0 to 0.3 eV": 0.49, "0 to 1.5 eV": 0.4}, "shares_at_the_fermi_level_percent": {"Co 3d": 39, "Sc 3d": 18, "Zn 3d": 2, "the rest": 41}, "states_at_the_fermi_level_per_eV_per_atom_of_its_element": {"Sc 3d": 1.24, "Co 3d": 1.3, "Zn 3d": 0.012}}, "structure": {"cell": {"a": 8.516, "b": 10.147, "c": 8.481}, "sites": [["Sc", "4c", 0, 0.1377, 0.25], ["Co", "8d", 0.25, 0.25, 0], ["Zn", "8e", 0.2291, 0, 0], ["Zn", "8f", 0, 0.1425, 0.5956], ["Zn", "8f", 0, 0.3725, 0.0379], ["Zn", "8g", 0.1566, 0.6297, 0.25], ["Zn", "8g", 0.2285, 0.3694, 0.25]], "relaxed_in": "r²SCAN", "starting_structure": "a calculated one from the Alexandria database"}, "ground_state": {"method": "r²SCAN", "program": "our DFT code", "energy_above_hull_meV_per_atom": 33, "magnetic_order": "antiferromagnetic"}, "notes_on_the_results": {"notes": ["Within 1.5 eV of the Fermi level the density of states, per eV and atom and averaged over about 0.1 eV, is highest (0.98) at −1.30 eV. It stays above half of that from −1.68 to −0.83 eV, which reaches beyond those 1.5 eV. Within 1.5 eV of the Fermi level it is lowest (0.27) at +1.10 eV.", "The rest of the states lies in shells that aren't named, such as most elements' outer s, or in no orbital, as between the atoms. At the Fermi level it is so large that the named shells are a poor description. Most metals' empty p shells aren't projected on, so their neighbours' counts and shares take in part of that weight."]}, "run_times": {"this_property": ["Our DFT code, r²SCAN single point with density of states (52 atoms, 80 k-points, 448-point k-mesh for the density of states, spin-polarised): 14 min on 16 vCPUs (AMD EPYC)."]}}